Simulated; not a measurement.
{"formula": "VNiPd", "space_group": "Imm2", "property": "Bader charges", "method": {"name": "r²SCAN, with Bader's analysis of the density", "program": "our DFT code", "known_error": "In our tests on over 100 crystals, our DFT code's and VASP's mean charges of an element differed by 0.01 e in the median, and by about 0.3 e at most, in perchlorates, where our DFT code's match a calculation with all the electrons."}, "notes": ["A Bader charge is not an oxidation state: in a salt it's usually smaller, and in an alloy it also counts how the atoms share the space.", "Our own script averages the atoms' charges, and gives any maximum of the density on a bond between two like atoms of a non-metal or metalloid to those atoms.", "Electrons between the atoms, as in an electride, count as an atom's unless the density has a maximum there.", "The remaining notes are on the crystal's structure and ground state.", "A non-collinear magnetic order, of which none was calculated, may be lower.", "r²SCAN can give a metal moments that are too large, or that the real one lacks, and can choose the wrong order."], "caution": "The crystal's structure or ground state is in some doubt; see the notes after the results.", "values": {"mean_charges_e": {"V": 1.12, "Ni": -0.38, "Pd": -0.74}, "mean_basin_volumes_Å3": {"V": 9.8, "Ni": 12.3, "Pd": 16.2}}, "structure": {"cell": {"a": 2.715, "b": 3.492, "c": 8.077}, "sites": [["V", "2a", 0, 0, 0], ["Ni", "2a", 0, 0, 0.3526], ["Pd", "2a", 0, 0, 0.677]], "relaxed_in": "r²SCAN", "starting_structure": "a calculated one from the Alexandria database"}, "ground_state": {"method": "r²SCAN", "program": "our DFT code", "energy_above_hull_meV_per_atom": 54, "magnetic_order": "antiferromagnetic"}, "notes_on_the_results": {"notes": ["The remaining notes are on the crystal's structure and ground state.", "In its magnetic order, a distortion shifts atoms by up to 0.03 Å, which is averaged out in the structure that is given."]}, "run_times": {"this_property": ["Our DFT code, r²SCAN single point with Bader charges (12 atoms, 1,920 k-points, spin-polarised): 7.3 min on 16 vCPUs (AMD EPYC)."]}}